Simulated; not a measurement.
{"formula": "La3GeSb", "space_group": "Cmcm", "property": "electric field gradients and quadrupole couplings", "method": {"name": "r²SCAN+rVV10", "program": "dft", "known_error": "In our tests on 74 crystals, none a known magnet or with a U, 83 quadrupole couplings lay typically 10% from the measured ones, but small ones can be far off, and in four salts with nearly degenerate d orbitals Fe's Mössbauer splittings were mostly 1.6 to 3 times too large."}, "notes": ["The gradients are for atoms at rest. Vzz is the tensor's principal value of largest size. A coupling is the size of eQVzz/h, for the isotope's tabulated quadrupole moment Q (Stone, IAEA, INDC(NDS)-0833, 2021). A site's number counts its element's sites in the structure's order.", "Spin–orbit coupling is left out, which can move the gradients at and beside Sb. In our tests it moved some heavy elements' by next to nothing, and Bi's in Bi₂Se₃ by over half.", "The gradients are those of the magnetic state, whose order, uneven filling of the orbitals or slight distortion can give a site a gradient or an asymmetry that the structure's symmetry forbids. Where it makes a site's atoms differ, the largest is given. An NQR line leaves out the hyperfine field of that order, which would split it.", "The remaining notes are on the crystal's structure and ground state.", "r²SCAN+rVV10 can give a metal moments that are too large, or that the real one lacks, and can choose the wrong order."], "caution": "Some of these results are doubtful; see the notes after them.", "values": {"sites": {"La1": {"Vzz_1e21_V_per_m2": -14.9, "asymmetry": 0.21, "isotope": "139La", "quadrupole_coupling_size_MHz": 74.4, "highest_NQR_line_MHz": 15.9}, "La2": {"Vzz_1e21_V_per_m2": 15.2, "asymmetry": 0.1, "isotope": "139La", "quadrupole_coupling_size_MHz": 75.5, "highest_NQR_line_MHz": 16.2}, "Ge": {"Vzz_1e21_V_per_m2": 5.33, "asymmetry": 0.05, "isotope": "73Ge", "quadrupole_coupling_size_MHz": 25.3, "highest_NQR_line_MHz": 4.21}, "Sb": {"Vzz_1e21_V_per_m2": -7.84, "asymmetry": 0.52, "Vzz_axis": "along a", "isotope": "121Sb", "quadrupole_coupling_size_MHz": 103, "highest_NQR_line_MHz": 29.5}}}, "structure": {"cell": {"a": 4.542, "b": 12.329, "c": 11.524}, "sites": [["La", "4c", 0, 0.0566, 0.25], ["La", "8f", 0, 0.3494, 0.057], ["Ge", "4a", 0, 0, 0], ["Sb", "4c", 0, 0.7554, 0.25]], "relaxed_in": "r²SCAN+rVV10", "starting_structure": "a calculated one from the Alexandria database"}, "ground_state": {"method": "r²SCAN+rVV10", "program": "dft", "energy_above_hull_meV_per_atom": 80, "magnetic_order": "ferromagnetic", "kind_of_order_is_decided_in_this_method": false}, "notes_on_the_results": {"notes": ["By Löwdin's projections, Sb's p orbital along the axis of Vzz holds 1.31 electrons, and the two across it 1.27 each on average. These counts move charge from anions to cations, so they compare only between sites with like neighbours, and to about 0.03 electron. In our tests an imbalance of under 0.2 electron followed the gradient poorly.", "At La1, La2 and Ge, a coarser mesh of k-points may change the gradient by up to a quarter, or by 0.04 × 10²¹ V/m² where it is small.", "The remaining notes are on the crystal's structure and ground state.", "The magnetic order is undecided, since a rougher run with opposed spins, which are slight within the atomic spheres, ended near or below parallel spins and wasn't followed up."]}, "run_times": {"this_property": ["r²SCAN+rVV10 single point with electric field gradients, 2 runs (10 atoms, spin-polarised): 76 s (640 k-points) and 99 s (1,296 k-points) on 16 vCPUs (AMD EPYC).", "r²SCAN+rVV10 single point (10 atoms, 288 k-points, spin-polarised): 35 s on 16 vCPUs (AMD EPYC).", "Together these used 56 vCPU-minutes."]}}